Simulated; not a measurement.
{"material": "amorphous Y₂O₃", "defect": "interstitial O", "method": "These results are calculated by density functional theory, in the hybrid HSE06 unless a key names another functional. The film is modelled by 6 periodic cells, with no surface, which were chosen from 12 for a low energy and a wide gap. First the learned potential PET-MAD-S 1.6 quenched them from the melt at about 600 K/ps, with springs to keep hot anions from pairing. r²SCAN then aged each by keeping whichever of over 100 local disturbances lowered it, and r²SCAN+rVV10 relaxed it to zero stress. Plain r²SCAN then relaxed its atoms once more. Each site is a random hollow of a cell. The film only relaxes about the defect, and isn't melted or annealed with it. The search can move the defect by a bond or more, and to another place at each charge. Our plane-wave PAW DFT code relaxed each charge at fixed volume and spin, first in r²SCAN (500 eV) from distorted starts and from the neighbouring charges' structures, and then in HSE06 (450 eV) from the best of those, at the k-point (¼, ¼, ¼), with Γ too for the band edges. Spin–orbit coupling and zero-point motion are left out. Charged cells have Kumagai and Oba's correction, and vertical levels that of Gake et al., both in our own code, with the film's dielectric constants from perturbation theory in r²SCAN, at Γ in one to three of its cells.", "known_error": "In our tests, mostly on vacancies, H and main-group guests in oxides and nitrides, a site's thermodynamic level in HSE06 moved by 0.05 eV in VASP at the same structures (root mean square), by 0.2 in a cell four times as large, and by 0.2 with 60% more starts, which moved a mean of six sites by 0.1. Most hardly moved, and a few by 1 eV or more. Those starts moved HSE06's vertical levels by 0.4 eV, and formation energies in both HSE06 and r²SCAN by 0.2, apart from two sites in Si₃N₄. Where we compared them, HSE06's gaps of such cells lay from about 1.5 eV under measured ones (SiO₂ and AlN) to about 1 over (Nb₂O₅), so whether a level near an edge is in a real film's gap isn't settled.", "check_against_measurements": "In HSE06, eleven vertical levels in amorphous oxides were 0.9 eV from measured absorption, photoemission and detrapping energies (root mean square), which misses our bar of 0.6, though an absorption also has the attraction that these leave out. The error in a change was 1.2 eV, against 2.1 for predicting none. HSE06's thermodynamic levels in two silicate glasses failed against redox potentials in melts: under 80% of pairs were in order, and changes were worse than predicting none. A melt compensates each charge and these cells don't, and the errors follow the defect's charge, by about 1 eV for each unit.", "definitions": "A level is the Fermi level at which two relaxed charges are equal in energy, whatever barrier lies between them. A vertical level keeps the atoms of its first charge, and has no attraction between electron and hole. Each method's edges are its own highest filled and lowest empty levels of the same cell with nothing added. They can be tail states, and they and the film's own traps can lie on the miscoordinated atoms that a fast quench leaves. U is the level at which a charge gains an electron less that at which it loses one. It is given only at sites where every carrier is on or beside the defect, so its mean needn't be the difference of the mean levels. A carrier counts as spread if under about half of it lies in a sphere of 15 atoms' volume. So small a cell can't hold a shallow, hydrogen-like state. A state with no unpaired electron is spin-restricted. Each method has its own state of each charge, which is the lowest that it found, except that one with a spread carrier has to be 0.7 eV lower to count, and one with a carrier trapped elsewhere 0.5 eV. Charges that weren't tried can be lower, as the film itself can trap further carriers. A bond is any contact within 0.45 Å of the covalent radii's sum that no third atom bridges at over 80°. Formation energies have the Fermi level at the method's own valence edge, and exchange atoms with O₂ molecules. They leave out what the glass itself gained, where undoing the defect shows a gain.", "charges_tried": ["+1", "0", "−1", "−2"], "sites": 6, "levels": [{"charges": "+1/0", "above_valence_edge_in_hse06_ev": {"mean": 0.98, "standard_deviation": 0.33, "sites": 6}, "below_conduction_edge_in_hse06_ev": {"mean": 4.21, "standard_deviation": 0.37, "sites": 6}, "above_valence_edge_by_site_in_hse06_ev": [1.14, 0.8, 0.56, 1.51, 0.88, 1.01], "above_valence_edge_where_all_carriers_are_on_or_beside_the_defect_in_hse06_ev": {"mean": 0.98, "standard_deviation": 0.48, "sites": 3}, "above_valence_edge_in_r2scan_ev": {"mean": 0.25, "standard_deviation": 0.22, "sites": 6}, "notes_on_hse06": ["At 3 of the 6 sites a carrier lies mainly on the film's atoms beyond the defect's first neighbours at charge +1, in a trap that the film has anyway or that the defect made, or the defect has moved."]}, {"charges": "0/−1", "above_valence_edge_in_hse06_ev": {"mean": 2.1, "standard_deviation": 0.26, "sites": 6}, "below_conduction_edge_in_hse06_ev": {"mean": 3.1, "standard_deviation": 0.29, "sites": 6}, "above_valence_edge_by_site_in_hse06_ev": [1.77, 2.14, 2.48, 2.21, 1.85, 2.15], "above_valence_edge_in_r2scan_ev": {"mean": 1.03, "standard_deviation": 0.25, "sites": 6}}, {"charges": "−1/−2", "above_valence_edge_in_hse06_ev": {"mean": 1.23, "standard_deviation": 0.31, "sites": 6}, "below_conduction_edge_in_hse06_ev": {"mean": 3.96, "standard_deviation": 0.4, "sites": 6}, "above_valence_edge_by_site_in_hse06_ev": [0.98, 0.76, 1.48, 1.29, 1.58, 1.31], "above_valence_edge_in_r2scan_ev": {"mean": 0.57, "standard_deviation": 0.28, "sites": 6}}, {"charges": "0/−2", "above_valence_edge_in_hse06_ev": {"mean": 1.67, "standard_deviation": 0.22, "sites": 6}, "below_conduction_edge_in_hse06_ev": {"mean": 3.53, "standard_deviation": 0.3, "sites": 6}, "above_valence_edge_by_site_in_hse06_ev": [1.37, 1.45, 1.98, 1.75, 1.72, 1.73], "above_valence_edge_in_r2scan_ev": {"mean": 0.8, "standard_deviation": 0.2, "sites": 6}}], "vertical_levels": [{"from_charge": "+1", "to_charge": "0", "above_valence_edge_in_hse06_ev": {"mean": 2.86, "standard_deviation": 0.53, "sites": 3}, "below_conduction_edge_in_hse06_ev": {"mean": 2.29, "standard_deviation": 0.6, "sites": 3}, "above_valence_edge_by_site_in_hse06_ev": [null, null, 2.36, 3.42, 2.8, null], "notes_on_hse06": ["At 3 of the 6 sites there is no value, as a carrier lay away from the defect, the orbital nearest the gap wasn't the defect's, the changed state wasn't found on it, or a calculation failed. The mean leaves such sites out."]}, {"from_charge": "0", "to_charge": "+1", "above_valence_edge_in_hse06_ev": {"mean": -0.12, "sites": 1}, "below_conduction_edge_in_hse06_ev": {"mean": 5.27, "sites": 1}, "above_valence_edge_by_site_in_hse06_ev": [null, null, null, -0.12, null, null], "notes_on_hse06": ["At 5 of the 6 sites there is no value, as a carrier lay away from the defect, the orbital nearest the gap wasn't the defect's, the changed state wasn't found on it, or a calculation failed. The mean leaves such sites out.", "At 1 of the 6 sites it lies within the valence band."]}, {"from_charge": "−1", "to_charge": "−2", "above_valence_edge_in_hse06_ev": {"mean": 3.28, "standard_deviation": 0.46, "sites": 6}, "below_conduction_edge_in_hse06_ev": {"mean": 1.92, "standard_deviation": 0.57, "sites": 6}, "above_valence_edge_by_site_in_hse06_ev": [2.34, 3.45, 3.5, 3.32, 3.51, 3.53]}, {"from_charge": "−2", "to_charge": "−1", "above_valence_edge_in_hse06_ev": {"mean": 0.05, "standard_deviation": 0.04, "sites": 2}, "below_conduction_edge_in_hse06_ev": {"mean": 5.03, "standard_deviation": 0.14, "sites": 2}, "above_valence_edge_by_site_in_hse06_ev": [null, null, null, 0.02, 0.07, null], "notes_on_hse06": ["At 4 of the 6 sites there is no value, as a carrier lay away from the defect, the orbital nearest the gap wasn't the defect's, the changed state wasn't found on it, or a calculation failed. The mean leaves such sites out."]}], "u_by_charge_in_hse06_ev": {"0": {"mean": 1.2, "standard_deviation": 0.65, "sites": 3}, "−1": {"mean": -0.87, "standard_deviation": 0.36, "sites": 6}}, "states_in_hse06": [{"charge": "+1", "sites_by_where_its_carriers_lie": {"some trapped elsewhere in the film": 3, "on or beside the defect": 3}, "sites_where_it_is_the_lowest_of_the_charges_tried_somewhere_in_the_gap": 6, "sites_by_unpaired_electrons": {"1": 6}, "sites_by_element_with_most_spin": {"O": 6}, "sites_with_a_new_bond_between_anions": {"O–O": 6}, "formation_energy_in_hse06_ev": {"mean": -0.86, "standard_deviation": 0.38, "sites": 6}, "formation_energy_in_r2scan_ev": {"mean": -0.29, "standard_deviation": 0.28, "sites": 6}}, {"charge": "0", "sites_by_where_its_carriers_lie": {"on or beside the defect": 6}, "sites_where_it_is_the_lowest_of_the_charges_tried_somewhere_in_the_gap": 6, "sites_by_unpaired_electrons": {"0": 6}, "sites_with_a_new_bond_between_anions": {"O–O": 6}, "formation_energy_in_hse06_ev": {"mean": 0.13, "standard_deviation": 0.13, "sites": 6}, "formation_energy_in_r2scan_ev": {"mean": -0.04, "standard_deviation": 0.1, "sites": 6}}, {"charge": "−1", "sites_by_where_its_carriers_lie": {"on or beside the defect": 6}, "sites_where_it_is_the_lowest_of_the_charges_tried_somewhere_in_the_gap": 0, "sites_by_unpaired_electrons": {"1": 6}, "sites_by_element_with_most_spin": {"O": 6}, "formation_energy_in_hse06_ev": {"mean": 2.23, "standard_deviation": 0.26, "sites": 6}, "formation_energy_in_r2scan_ev": {"mean": 0.99, "standard_deviation": 0.23, "sites": 6}}, {"charge": "−2", "sites_where_it_is_the_lowest_of_the_charges_tried_somewhere_in_the_gap": 6, "sites_by_unpaired_electrons": {"0": 6}, "formation_energy_in_hse06_ev": {"mean": 3.46, "standard_deviation": 0.44, "sites": 6}, "formation_energy_in_r2scan_ev": {"mean": 1.56, "standard_deviation": 0.4, "sites": 6}}], "film": {"cells": 6, "atoms_in_a_cell": {"O": 63, "Y": 42}, "atoms_of_all_its_cells_by_number_of_bonds_in_r2scan": {"O": {"3": 35, "4": 296, "5": 45, "6": 2}, "Y": {"5": 39, "6": 160, "7": 53}}, "density_in_r2scan_rvv10_g_per_cm3": 5.09, "static_dielectric_constant_in_r2scan": 17.94, "electronic_dielectric_constant_in_r2scan": 3.91, "gap_in_hse06_ev": 5.2, "gap_in_r2scan_ev": 4.19, "cells_found_to_trap_one_hole_stably_with_nothing_added_in_hse06": "6 of 6", "level_of_that_hole_above_valence_edge_in_hse06_ev": {"mean": 0.88, "standard_deviation": 0.12, "sites": 6}, "cells_found_to_trap_one_electron_stably_with_nothing_added_in_hse06": "6 of 6", "level_of_that_electron_above_valence_edge_in_hse06_ev": {"mean": 4.74, "standard_deviation": 0.13, "sites": 6}}, "run_times": ["a batch of r²SCAN relaxations in our DFT code, 194 runs (105 to 106 atoms): 16 to 1,385 s each on 16 vCPUs (AMD EPYC, Intel Xeon).", "a batch of r²SCAN single points in our DFT code, 6 runs (105 atoms): 10 to 14 s each on 16 vCPUs (AMD EPYC).", "a batch of HSE06 relaxations in our DFT code, 52 runs (2 to 106 atoms): 22 to 1,824 s each on 16 vCPUs (AMD EPYC, Intel Xeon).", "a batch of HSE06 single points in our DFT code, 12 runs (105 to 106 atoms): 34 to 1,788 s each on 16 vCPUs (AMD EPYC, Intel Xeon)."]}